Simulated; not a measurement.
{"material": "amorphous Ta₇₅Hf₁₉La₆ oxide", "family": "optical oxide films and glasses", "design": {"base": "Ta", "second": "Hf", "second_percent": 19, "third": "La", "third_percent": 6, "fourth": null, "fourth_percent": 0}, "nominal_atomic_percent": {"Hf": 5.68, "La": 1.79, "O": 70.1, "Ta": 22.42}, "method": "The learned potential PET-MAD-S 1.6 cooled 6 melts of about 99 atoms (starting temperature 4100 to 4500 K) at 90 to 98 K/ps, with its pressure corrected to DFT's, to 45% of their starting temperature, and then to 300 K in a few ps. r²SCAN+rVV10 then relaxed each glass's atoms and volume at 0 K. Springs kept the hot anions from pairing. So fast a quench leaves more disorder than a real glass has, and the composition may really crystallise or unmix. VASP then calculated the cells in r²SCAN+rVV10 at one k-point, without spin. A cell counts as relaxed if no force is over 0.15 eV/Å. A learned potential proposes how the ions follow a strain or a field, and directions in which it slides are pinned. That can leave one cell's modulus a fifth too high. The moduli are Voigt's averages, an upper bound. Neighbours are counted within 1.32 times the cation's usual distance to its three nearest anions, and their means are over the cations. The mean bond length averages each kind of bond's median. The formation energy is from the elements' crystals and molecules, whose runs had their own cutoff and k-meshes, with no correction. The electrons' responses are plain r²SCAN's. The spectrum is of independent electrons on a finer mesh, with the empty bands raised by HSE06's shift. Tauc's line is fitted where α is 30,000 to 200,000 per cm, and no gap is given where it ends well below the cells' lowest transitions. The index is at 633 nm, from ε∞ in a finite field, with that spectrum's dispersion.", "check_against_measurements": {"summary": "Against measurements on dense films and bulk glasses of oxides and oxynitrides, this method's mean error, and its root-mean-square error in a change, were: density 1% low and 5% (45 cases); Young's modulus 18% low and 21% (29 cases); index 1% high and 3% (34 cases); dielectric constant κ 3% low and 37% (76 cases); Tauc gap 13% low and 23% (31 cases, and 1 with no value). Over amorphous materials of all sorts, they were 1% high and 2% for 50 bond lengths, and 1% high and 13% for 53 coordination numbers. No formation energy or thermal conductivity was compared.", "properties": {"density": {"bar": "met", "least_change_taken_as_resolved": "12%"}, "Young's modulus": {"bar": "missed, with an error in a change of 21% (23% among films), against a bar of 11% and 64% for predicting no change", "least_change_taken_as_resolved": "26%"}, "refractive index": {"bar": "missed, with an error in a change of 4.1% among films, against a bar of 3.5% and 19% for predicting no change", "least_change_taken_as_resolved": "7%"}, "dielectric constant κ": {"bar": "missed, with an error in a change of 37% (45% among films), against a bar of 15% and 90% for predicting no change", "least_change_taken_as_resolved": "57%"}, "Tauc gap": {"bar": "missed, with an error in a change of 23%, against a bar of 9% and 39% for predicting no change", "least_change_taken_as_resolved": "26%"}, "mean bond length": {"bar": "missed, with an error in a change of 2.7% among films, against a bar of 2% and 22% for predicting no change", "least_change_taken_as_resolved": "4%"}, "mean coordination number": {"bar": "missed, with an error in a change of 13% (15% among films), against a bar of 10% and 69% for predicting no change", "least_change_taken_as_resolved": "17%"}}}, "density_g_per_cm3": {"mean": 7.706, "standard_error": 0.121, "cells": 6}, "youngs_modulus_gpa": {"mean": 86.562, "standard_error": 3.998, "cells": 6}, "refractive_index": {"mean": 2.063, "standard_error": 0.022, "cells": 4}, "static_dielectric_constant": {"mean": 18.649, "standard_error": 0.68, "cells": 4}, "tauc_gap_ev": {"mean": 4.778, "standard_error": 0.032, "cells": 4}, "mean_coordination": {"mean": 5.775, "standard_error": 0.032, "cells": 6}, "mean_bond_length_angstrom": {"mean": 2.028, "standard_error": 0.006, "cells": 6}, "formation_energy_ev_per_atom": {"mean": -3.186, "standard_error": 0.006, "cells": 6}, "reuss_lower_bound_on_youngs_modulus_gpa": 74.307, "neighbours": {"Hf": {"O": {"number": 6.118, "median_distance_angstrom": 2.086}}, "La": {"O": {"number": 7.182, "median_distance_angstrom": 2.533}}, "O": {"Hf": {"number": 0.499, "median_distance_angstrom": 2.086}, "La": {"number": 0.189, "median_distance_angstrom": 2.533}, "Ta": {"number": 1.777, "median_distance_angstrom": 1.958}}, "Ta": {"O": {"number": 5.571, "median_distance_angstrom": 1.958}}}, "spectrum": {"note": "Near and below the gap it includes the defect states that so fast a quench leaves.", "photon_energy_ev": [3.8, 4.3, 4.8, 5.3, 5.8, 6.3, 6.8, 7.3, 7.8], "epsilon_2": [0.0, 0.0, 0.045, 0.603, 2.165, 4.204, 5.241, 5.367, 4.97]}, "notes_on_the_results": {"remarks": ["HSE06's highest filled and lowest empty levels at Γ, which may be a defect's, lie 4.67, 4.55, 4.34, 4.91 eV apart in the cells. It puts the six levels on each side of the gap 1.05 eV further apart, on average, than r²SCAN does.", "Tauc's line is fitted to the cells' mean r²SCAN spectrum of independent electrons, raised by that much, where α is 30,000 to 200,000 cm⁻¹. α first reaches 10,000 cm⁻¹ at 4.90 eV and 100,000 cm⁻¹ at 5.45 eV.", "The cells' own indices are 2.086, 2.050, 2.108, 2.007, and those cells' mean density is 7.609 g/cm³."]}, "run_times": ["melt and quench on the learned potential PET-MAD-S 1.6, 3 runs (100 atoms): 4,343 to 5,926 s each on 4 vCPUs (Intel Xeon).", "r²SCAN+rVV10 relaxation in VASP, 6 runs (97 to 101 atoms): 353 to 2,217 s each on 16 vCPUs (AMD EPYC, Intel Xeon).", "r²SCAN response to a field in VASP, 4 runs (97 to 101 atoms): 1,477 to 5,125 s each on 16 vCPUs (AMD EPYC, Intel Xeon).", "r²SCAN+rVV10 force constants in VASP, 4 runs (97 to 101 atoms): 710 to 1,078 s each on 16 vCPUs (AMD EPYC, Intel Xeon).", "r²SCAN+rVV10 elastic constants in VASP, 6 runs (97 to 101 atoms): 1,022 to 1,942 s each on 16 vCPUs (AMD EPYC, Intel Xeon).", "HSE06 levels in VASP, 4 runs (97 to 101 atoms): 298 to 445 s each on 16 vCPUs (AMD EPYC, Intel Xeon).", "r²SCAN optical spectrum in VASP, 4 runs (97 to 101 atoms): 694 to 998 s each on 16 vCPUs (AMD EPYC, Intel Xeon).", "melt and quench on the learned potential PET-MAD-S 1.6 (with VASP's single points, to correct its pressure), 3 runs (97 to 101 atoms): 6,928 to 8,053 s each on 4 vCPUs (AMD EPYC)."]}